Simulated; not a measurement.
{"formula": "MnCu6Ga", "space_group": "P-6m2", "property": "Bader charges", "method": {"name": "r²SCAN, with Bader's analysis of the density", "program": "our DFT code", "known_error": "In our tests on over 100 crystals, our DFT code's and VASP's mean charges of an element differed by 0.01 e in the median, and by about 0.3 e at most, in perchlorates, where our DFT code's match a calculation with all the electrons."}, "notes": ["A Bader charge is not an oxidation state: in a salt it's usually smaller, and in an alloy it also counts how the atoms share the space.", "Our own script averages the atoms' charges, and gives any maximum of the density on a bond between two like atoms of a non-metal or metalloid to those atoms.", "Electrons between the atoms, as in an electride, count as an atom's unless the density has a maximum there.", "The remaining notes are on the crystal's structure and ground state.", "r²SCAN can give a metal moments that are too large, or that the real one lacks, and can choose the wrong order."], "caution": "The crystal's structure or ground state is in some doubt; see the notes after the results.", "values": {"mean_charges_e": {"Mn": 0.68, "Cu": -0.16, "Ga": 0.27}, "mean_basin_volumes_Å3": {"Mn": 11.2, "Cu": 12.3, "Ga": 12.8}}, "structure": {"cell": {"a": 5.166, "c": 4.234}, "sites": [["Mn", "1a", 0, 0, 0], ["Cu", "3j", 0.5019, 0.4981, 0], ["Cu", "3k", 0.8311, 0.1689, 0.5], ["Ga", "1d", "1/3", "2/3", 0.5]], "relaxed_in": "r²SCAN", "starting_structure": "a calculated one from the Alexandria database"}, "ground_state": {"method": "r²SCAN", "program": "our DFT code", "energy_above_hull_meV_per_atom": 48, "magnetic_order": "antiferromagnetic"}, "notes_on_the_results": {"notes": ["The remaining notes are on the crystal's structure and ground state.", "A non-collinear magnetic order, of which none was calculated, is likely to be lower.", "In its magnetic order, a distortion strains the crystal by up to 0.4% and shifts atoms by up to 0.01 Å, which is averaged out in the structure that is given."]}, "run_times": {"this_property": ["Our DFT code, r²SCAN single point with Bader charges (16 atoms, 500 k-points, spin-polarised): 79 s on 16 vCPUs (AMD EPYC)."]}}